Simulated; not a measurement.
{"material": "amorphous Sn₅₂Si₂₆Zn₂₂ oxide", "family": "amorphous oxide semiconductors", "design": {"base": "Sn", "second": "Si", "second_percent": 26, "third": "Zn", "third_percent": 22, "fourth": null, "fourth_percent": 0}, "nominal_atomic_percent": {"O": 64.03, "Si": 9.35, "Sn": 18.71, "Zn": 7.91}, "method": "One cell of this glass, which learned potentials quenched from the melt and DFT then relaxed. One cell's values scatter about the glass's. Springs kept the hot anions from pairing. So fast a quench leaves more disorder than a real glass has, and the composition may really crystallise or unmix. VASP then calculated the cells in r²SCAN+rVV10 at one k-point, without spin. A learned potential proposes how the ions follow a strain or a field, and directions in which it slides are pinned. That can leave one cell's modulus a fifth too high. The moduli are Voigt's averages, an upper bound. Neighbours are counted within 1.32 times the cation's usual distance to its three nearest anions, and their means are over the cations. The mean bond length averages each kind of bond's median. The formation energy is from the elements' crystals and molecules, with no correction. The electrons' responses are plain r²SCAN's. The spectrum is of independent electrons on a finer mesh, with the empty bands raised by HSE06's shift. Tauc's line is fitted where α is 30,000 to 200,000 per cm, and no gap is given where it ends well below the cells' lowest transitions. The index is at 633 nm, from ε∞ in a finite field, with that spectrum's dispersion.", "check_against_measurements": {"summary": "Against measurements on dense films and bulk glasses of oxides and oxynitrides, this method's mean error, and its root-mean-square error in a change, were: density 1% low and 5% (45 cases); Young's modulus 18% low and 21% (29 cases); index 1% high and 3% (34 cases); dielectric constant κ 3% low and 37% (76 cases); Tauc gap 13% low and 23% (31 cases, and 1 with no value). Over amorphous materials of all sorts, they were 1% high and 2% for 50 bond lengths, and 1% high and 13% for 53 coordination numbers. No formation energy or thermal conductivity was compared.", "properties": {"density": {"bar": "met", "least_change_taken_as_resolved": "12%"}, "Young's modulus": {"bar": "missed, with an error in a change of 21% (23% among films), against a bar of 11% and 64% for predicting no change", "least_change_taken_as_resolved": "26%"}, "refractive index": {"bar": "missed, with an error in a change of 4.1% among films, against a bar of 3.5% and 19% for predicting no change", "least_change_taken_as_resolved": "7%"}, "dielectric constant κ": {"bar": "missed, with an error in a change of 37% (45% among films), against a bar of 15% and 90% for predicting no change", "least_change_taken_as_resolved": "57%"}, "mean bond length": {"bar": "missed, with an error in a change of 2.7% among films, against a bar of 2% and 22% for predicting no change", "least_change_taken_as_resolved": "4%"}, "mean coordination number": {"bar": "missed, with an error in a change of 13% (15% among films), against a bar of 10% and 69% for predicting no change", "least_change_taken_as_resolved": "17%"}}}, "atoms_in_the_cell": {"O": 64, "Si": 9, "Sn": 19, "Zn": 8}, "density_g_per_cm3": 5.298, "youngs_modulus_gpa": 93.844, "mean_coordination": 4.972, "mean_bond_length_angstrom": 1.954, "formation_energy_ev_per_atom": -2.035, "bulk_modulus_gpa": 85.406, "shear_modulus_gpa": 35.631, "failures": [], "structure_from_the_learned_potential": {"cubic_cell_side_angstrom": 10.838, "positions_angstrom": {"O": [[9.25, 9.312, 1.111], [6.973, 10.46, 8.165], [0.211, 0.328, 2.028], [7.459, 7.582, 3.307], [8.599, 6.957, 10.803], [9.457, 2.401, 1.393], [10.318, 0.438, 10.056], [7.14, 4.774, 10.547], [8.95, 8.769, 8.975], [5.123, 1.363, 3.488], [1.836, 5.694, 1.885], [8.33, 5.069, 1.896], [0.593, 6.41, 4.761], [5.21, 1.584, 8.826], [7.671, 0.685, 10.401], [0.607, 8.206, 9.593], [0.986, 8.261, 2.177], [10.338, 3.041, 8.771], [10.538, 7.361, 7.251], [7.845, 6.529, 6.037], [1.002, 2.909, 10.742], [9.798, 9.494, 4.133], [6.129, 0.434, 5.704], [5.75, 8.812, 6.406], [7.68, 0.13, 2.382], [0.135, 3.498, 3.204], [3.393, 6.578, 9.193], [5.121, 10.721, 0.906], [1.648, 8.956, 5.13], [4.47, 9.387, 9.175], [4.905, 4.843, 3.165], [1.182, 5.099, 9.145], [3.031, 7.739, 0.617], [8.189, 9.695, 6.031], [3.319, 7.382, 3.219], [9.95, 4.818, 10.667], [0.589, 0.533, 5.087], [5.777, 2.684, 0.664], [3.155, 1.494, 10.56], [2.785, 10.437, 3.036], [2.34, 8.653, 7.543], [10.722, 9.968, 7.535], [5.804, 6.609, 1.411], [0.281, 3.266, 6.291], [5.512, 9.173, 3.3], [5.157, 5.302, 7.423], [2.475, 5.632, 6.887], [4.132, 4.587, 0.542], [1.901, 10.125, 10.725], [8.473, 1.87, 4.548], [2.665, 4.37, 4.488], [6.793, 7.222, 8.819], [6.978, 3.104, 2.914], [4.673, 2.768, 5.861], [2.07, 1.027, 7.955], [6.863, 8.898, 10.788], [2.66, 2.386, 2.226], [9.252, 1.46, 7.101], [8.721, 4.154, 7.083], [6.742, 4.213, 5.355], [3.506, 0.108, 5.955], [9.225, 4.743, 4.598], [5.014, 6.578, 5.209], [3.382, 3.825, 8.636]], "Si": [[6.716, 10.072, 6.635], [2.673, 5.275, 8.513], [8.522, 5.373, 0.28], [7.801, 7.952, 9.816], [10.44, 8.553, 8.337], [8.128, 4.927, 5.785], [0.214, 4.014, 9.857], [2.278, 7.263, 2.002], [9.852, 2.996, 7.245]], "Sn": [[1.671, 10.428, 6.602], [0.862, 9.881, 3.459], [6.381, 2.282, 4.763], [9.452, 0.294, 5.365], [4.403, 2.936, 10.103], [5.815, 10.686, 9.877], [0.644, 4.481, 4.807], [8.962, 3.423, 3.011], [3.094, 4.249, 2.418], [5.296, 7.127, 3.311], [2.723, 8.594, 9.582], [4.389, 10.534, 4.239], [7.382, 9.048, 1.946], [1.437, 7.31, 6.27], [9.171, 0.502, 0.967], [6.197, 4.482, 1.511], [6.064, 6.972, 7.021], [1.364, 1.063, 9.822], [4.332, 4.716, 5.679]], "Zn": [[6.175, 1.235, 1.823], [0.212, 9.035, 0.493], [3.276, 0.385, 1.318], [0.773, 2.224, 1.866], [4.466, 6.488, 0.005], [8.768, 0.438, 8.78], [4.05, 1.516, 7.271], [8.621, 8.049, 4.827]]}}, "structure_relaxed_by_dft": {"cubic_cell_side_angstrom": 10.832, "positions_angstrom": {"O": [[9.249, 9.299, 1.104], [6.974, 10.439, 8.181], [0.205, 0.332, 2.024], [7.46, 7.562, 3.321], [8.585, 6.949, 10.807], [9.434, 2.404, 1.392], [10.299, 0.444, 10.044], [7.141, 4.755, 10.548], [8.937, 8.745, 8.959], [5.131, 1.348, 3.485], [1.813, 5.685, 1.882], [8.335, 5.07, 1.906], [0.592, 6.413, 4.743], [5.208, 1.583, 8.826], [7.649, 0.699, 10.42], [0.602, 8.189, 9.574], [0.981, 8.258, 2.171], [10.367, 3.042, 8.757], [10.528, 7.355, 7.221], [7.831, 6.527, 6.046], [1.002, 2.904, 10.75], [9.789, 9.482, 4.127], [6.153, 0.465, 5.732], [5.736, 8.819, 6.404], [7.687, 0.11, 2.404], [0.14, 3.491, 3.2], [3.415, 6.586, 9.168], [5.105, 10.701, 0.912], [1.66, 8.953, 5.113], [4.458, 9.381, 9.171], [4.908, 4.834, 3.169], [1.206, 5.103, 9.156], [3.025, 7.725, 0.607], [8.187, 9.682, 6.04], [3.318, 7.363, 3.208], [9.949, 4.813, 10.656], [0.587, 0.531, 5.081], [5.748, 2.683, 0.686], [3.148, 1.499, 10.542], [2.772, 10.437, 3.026], [2.338, 8.65, 7.534], [10.72, 9.963, 7.525], [5.81, 6.607, 1.413], [0.277, 3.258, 6.269], [5.512, 9.164, 3.319], [5.153, 5.292, 7.419], [2.476, 5.631, 6.877], [4.123, 4.6, 0.529], [1.89, 10.123, 10.702], [8.474, 1.872, 4.544], [2.662, 4.375, 4.478], [6.77, 7.209, 8.825], [6.973, 3.106, 2.915], [4.661, 2.769, 5.846], [2.067, 1.033, 7.942], [6.859, 8.893, 10.788], [2.682, 2.387, 2.232], [9.247, 1.459, 7.102], [8.719, 4.156, 7.089], [6.734, 4.209, 5.356], [3.515, 0.104, 5.953], [9.216, 4.745, 4.6], [4.998, 6.583, 5.207], [3.39, 3.818, 8.615]], "Si": [[6.714, 10.074, 6.642], [2.691, 5.276, 8.501], [8.524, 5.363, 0.289], [7.79, 7.942, 9.812], [10.426, 8.544, 8.319], [8.12, 4.926, 5.789], [0.23, 4.016, 9.857], [2.267, 7.255, 1.993], [9.849, 2.995, 7.239]], "Sn": [[1.676, 10.425, 6.592], [0.854, 9.876, 3.45], [6.377, 2.281, 4.757], [9.441, 0.292, 5.363], [4.4, 2.938, 10.096], [5.801, 10.676, 9.878], [0.644, 4.484, 4.797], [8.959, 3.424, 3.014], [3.092, 4.258, 2.407], [5.293, 7.126, 3.312], [2.712, 8.588, 9.573], [4.371, 10.523, 4.227], [7.4, 9.021, 1.95], [1.445, 7.309, 6.251], [9.164, 0.502, 0.969], [6.197, 4.477, 1.516], [6.044, 6.975, 7.021], [1.353, 1.064, 9.806], [4.327, 4.715, 5.672]], "Zn": [[6.188, 1.22, 1.816], [0.21, 9.027, 0.478], [3.276, 0.407, 1.322], [0.785, 2.215, 1.874], [4.486, 6.506, 10.819], [8.743, 0.459, 8.785], [4.051, 1.525, 7.266], [8.633, 8.029, 4.848]]}}, "run_times": ["melt and quench on the learned potential PET-MAD-S 1.6, 6 runs (100 to 103 atoms): 7,592 to 16,933 s each on 4 vCPUs (AMD EPYC, Intel Xeon).", "r²SCAN+rVV10 relaxation in VASP, 6 runs (100 to 103 atoms): 656 to 2,369 s each on 16 vCPUs (AMD EPYC, Intel Xeon).", "r²SCAN response to a field in VASP, 4 runs (100 to 103 atoms): 1,251 to 3,654 s each on 16 vCPUs (AMD EPYC, Intel Xeon).", "r²SCAN+rVV10 force constants in VASP, 4 runs (100 to 103 atoms): 1,354 to 2,015 s each on 16 vCPUs (AMD EPYC, Intel Xeon).", "r²SCAN+rVV10 elastic constants in VASP, 6 runs (100 to 103 atoms): 2,079 to 4,121 s each on 16 vCPUs (AMD EPYC, Intel Xeon).", "HSE06 levels in VASP, 4 runs (100 to 103 atoms): 156 to 337 s each on 16 vCPUs (AMD EPYC, Intel Xeon).", "r²SCAN optical spectrum in VASP, 4 runs (100 to 103 atoms): 839 to 1,743 s each on 16 vCPUs (AMD EPYC, Intel Xeon).", "r²SCAN response to a field in VASP (again, by damped steps, as the Born charges had missed their sum rule) (103 atoms): 2,258 s on 16 vCPUs (Intel Xeon)."]}